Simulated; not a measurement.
{"formula": "K6NiBr8", "space_group": "Fm-3m", "property": "relaxed structure and formation energy", "method": {"name": "r²SCAN+U+rVV10 (U = 2.4 eV on Ni)", "program": "dft", "known_error": "On oxides and halides with a U in our tests, it missed measured formation enthalpies by 0.03 eV per atom and volumes by 2% on average. Its competing phases and elements may have used any of our builds. Put on one zero, their energies agreed within 0.13 meV per atom in nine of ten, but about one magnetic run in fifty ended in another state."}, "notes": ["A learned potential took the relaxation's first steps, and DFT finished it. No distortion of lower symmetry was looked for, except any that an order of spins or orbitals brings, so the crystal may be unstable against one.", "The hull is built from a list of measured and predicted phases of these elements, in the same method. Most of those were relaxed by a learned potential and then loosely by DFT, which in a few left the potential's cell as it was.", "The energies of the metals with a U, and of O₂, F₂ and Cl₂, each have a shift that is fitted to measured formation enthalpies.", "A label such as Br1 counts that element's sites, in the structure's order.", "The formation energy is relative to bcc K, Ni's fitted energy and solid Br₂.", "Our list of phases has no other structure of this formula, so none was compared.", "In our tests on five chlorides and bromides, the gap in r²SCAN with a U was up to 1.5 eV too narrow.", "r²SCAN+U+rVV10 can choose the wrong magnetic order, or give one to a crystal that really has none."], "caution": "Some of these results are doubtful; see the notes after them.", "structure": {"cell": {"a": 12.852}, "sites": [["K", "24d", 0, 0.25, 0.25], ["Ni", "4a", 0, 0, 0], ["Br", "8c", 0.25, 0.25, 0.25], ["Br", "24e", 0.2046, 0, 0]], "relaxed_in": "r²SCAN+U+rVV10 (U = 2.4 eV on Ni)", "before_relaxation": {"source": "a calculated one, made by putting other elements into a structure from the Materials Project or the Crystallography Open Database and relaxing it with the learned potential PET-OMat", "space_group": "Fm-3m", "cell": {"a": 13.121}, "sites": [["K", "24d", 0, 0.25, 0.25], ["Ni", "4a", 0, 0, 0], ["Br", "8c", 0.25, 0.25, 0.25], ["Br", "24e", 0.2014, 0, 0]]}}, "values": {"formation_energy_eV_per_atom": -1.679, "energy_above_hull_meV_per_atom": 38, "band_gap_eV": 3.03, "gap_is_direct": false, "least_direct_gap_eV": 3.21, "density_g_per_cm3": 2.92, "volume_Å3_per_atom": 35.38, "magnetic_order": "ferromagnetic", "kind_of_order_is_decided_in_this_method": false, "net_moment_μB_per_formula_unit": 2.0, "dimensions_of_bonding": 3, "is_polar": false, "nearest_neighbours_Å": {"Ni–Br": 2.63, "K–Br": 3.21}, "neighbours": {"K": "6 Br (2 at 3.21 and 4 at 3.27 Å) [KBr₆ octahedron, angles 69 to 111°]", "Ni": "6 Br at 2.63 Å [NiBr₆ octahedron]", "Br1": "6 K at 3.21 Å", "Br2": "1 Ni at 2.63 Å and 4 K at 3.27 Å"}, "lowest_mixture_of_other_formulas": [{"formula": "KBr", "space_group": "Fm-3m", "share_of_atoms": 0.8, "formation_energy_eV_per_atom": -1.979, "structure_is_from": "the Materials Project"}, {"formula": "NiBr2", "space_group": "R-3m", "share_of_atoms": 0.2, "formation_energy_eV_per_atom": -0.666, "structure_is_from": "the Materials Project"}], "energy_above_that_mixture_meV_per_atom": 38}, "notes_on_the_results": {"notes": ["Another state ties with parallel spins, which are shown by convention.", "The magnetic order is undecided, since the lowest states are too close to rank with confidence. The spins lie 9.1 Å or more apart and hardly couple, so they would be paramagnetic at all but the lowest temperatures.", "Occupations of the d shells' natural orbitals, out of 1 for each spin, with U = 2.4 eV on Ni: Ni, majority 1.00 × 5 and minority 1.00 × 3, 0.17 × 2.", "The band gap runs from the top of the valence bands at X in the majority spin to the bottom of the conduction bands at X in the other. The least direct gap within one spin lies at X."]}, "run_times": {"relaxation_and_ground_state": ["The learned potential PET-OMat, first guess at the structure, which DFT may not use (15 atoms): 7 s on 4 vCPUs (AMD EPYC).", "r²SCAN+U+rVV10 single point, 5 runs: from 11 s (15 atoms, 16 k-points, light settings) to 43 s (30 atoms, 8 k-points, spin-polarised, light settings) on 4 vCPUs (Intel Xeon), summing to 1.8 min.", "r²SCAN+U+rVV10 single point (30 atoms, 16 k-points, spin-polarised, light settings): 12 s on 16 vCPUs (Intel Xeon).", "r²SCAN+U+rVV10 relaxation, 3 runs (spin-polarised): from 12 s (15 atoms, 16 k-points, 5 steps) to 80 s (30 atoms, 32 k-points, 2 steps) on 16 vCPUs (Intel Xeon), summing to 1.7 min.", "r²SCAN+U+rVV10 single point with band energies, 3 runs (15 atoms, 4×4×4 k-mesh, spin-polarised): from 15 s (bands at 11 k-points) to 34 s (bands at 22 k-points) on 16 vCPUs (Intel Xeon), summing to 67 s.", "Together these used 57 vCPU-minutes."]}}